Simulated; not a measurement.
{"formula": "Ba3LaV3O12", "space_group": "Cm", "property": "orbital make-up of the electronic states", "method": {"name": "r²SCAN, with Löwdin's projections of the states", "program": "our DFT code", "known_error": "In our tests on 61 crystals, our DFT code and VASP agreed within 0.05 eV on a centre and 1 point on a share nine times in ten, but another choice of orbitals often changes a share by 10 to 60% of itself, and typically moves a centre by 0.1 eV, or by 0.3 for an early metal's d and 0.7 for a metal's p."}, "notes": ["Our DFT code projects the states on free atoms' orbitals, made orthogonal by Löwdin's method, and our own script averages over energy, so counts and shares are approximate.", "A shell's centre is the mean energy of the middle 80% of its filled states, over all its element's atoms, and its marks are the means around their 10% and 90% points. Its count includes its share of the bonds, so a formally empty shell has one too.", "What a shell has below the lowest energy that is counted, as in the 2s bands of N, O and F, is left out, so its count can be short.", "Energies are from the valence-band top, and states are counted down to −12 eV, or −17 for Ba 5p. A shell may have gaps between its marks, so its centre is a mean and needn't be a level. Weight in a distant band can pull a mark far out, and the centre too.", "The shares of the highest filled and the lowest empty state are means over any states that are degenerate with them. Those within 0.3 eV can differ, since a flatter band nearby can outweigh that state.", "The rest of the states lies in shells that aren't named, such as most elements' outer s, or in no orbital, as between the atoms. Most metals' empty p shells aren't projected on, so their neighbours' counts and shares take in part of that weight.", "The empty d shell of Ba is projected on for the shares, and not for the counts.", "The d shells of Ba and La are wide enough to take in part of the neighbours' states, so their weight in the filled states can be too high.", "The f shell of La is empty in the free atom, so its count is mixed in from other states, and its weight in the filled states depends much on the projection.", "r²SCAN puts the empty f levels of La too low, so their share of the lowest empty states can be too high.", "These states are calculated without spin–orbit coupling, which would split Ba 5p.", "The remaining notes are on the crystal's structure and ground state.", "In our tests on thirteen oxides of pentavalent V, the gap in r²SCAN was from 13% narrower than the measured one to 30% wider, and more often wider."], "structure": {"cell": {"a": 21.963, "b": 5.66, "c": 9.523, "beta": 93.64}, "sites": [["Ba", "2a", 0, 0, 0], ["Ba", "2a", 0.0573, 0, 0.6491], ["Ba", "2a", 0.1938, 0, 0.004], ["Ba", "2a", 0.3953, 0, 0.985], ["Ba", "2a", 0.539, 0, 0.3088], ["Ba", "2a", 0.8643, 0, 0.6476], ["La", "2a", 0.3187, 0, 0.3281], ["La", "2a", 0.6802, 0, 0.6362], ["V", "2a", 0.1414, 0, 0.3542], ["V", "2a", 0.2597, 0, 0.6536], ["V", "2a", 0.4605, 0, 0.6546], ["V", "2a", 0.5935, 0, 0.9654], ["V", "2a", 0.8002, 0, 0.0057], ["V", "2a", 0.9224, 0, 0.3119], ["O", "2a", 0.0875, 0, 0.2183], ["O", "2a", 0.189, 0, 0.7146], ["O", "2a", 0.2122, 0, 0.2906], ["O", "2a", 0.3138, 0, 0.785], ["O", "2a", 0.3987, 0, 0.529], ["O", "2a", 0.5212, 0, 0.0284], ["O", "2a", 0.5305, 0, 0.5881], ["O", "2a", 0.6436, 0, 0.1045], ["O", "2a", 0.7452, 0, 0.8655], ["O", "2a", 0.8495, 0, 0.3638], ["O", "2a", 0.8705, 0, 0.9397], ["O", "2a", 0.9701, 0, 0.4585], ["O", "4b", 0.1032, 0.2531, 0.8655], ["O", "4b", 0.129, 0.2411, 0.4594], ["O", "4b", 0.2648, 0.2487, 0.5512], ["O", "4b", 0.2972, 0.2461, 0.104], ["O", "4b", 0.436, 0.2546, 0.2129], ["O", "4b", 0.4569, 0.2408, 0.7615]], "relaxed_in": "r²SCAN", "starting_structure": "a calculated one from the Materials Project"}, "values": {"filled_shells": {"Ba 5p": {"electrons_per_atom": 5.9, "centre_eV": -9.87, "lower_mark_eV": -10.5, "upper_mark_eV": -8.6}, "La 5d": {"electrons_per_atom": 1.0, "centre_eV": -2.46, "lower_mark_eV": -3.5, "upper_mark_eV": -0.9}, "La 4f": {"electrons_per_atom": 0.2, "centre_eV": -1.6, "lower_mark_eV": -3.1, "upper_mark_eV": -0.4}, "V 3d": {"electrons_per_atom": 3.0, "centre_eV": -2.71, "lower_mark_eV": -3.4, "upper_mark_eV": -2.0}, "O 2p": {"electrons_per_atom": 4.9, "centre_eV": -1.68, "lower_mark_eV": -3.1, "upper_mark_eV": -0.3}}, "shares_within_0.3_eV_of_the_valence_band_top_percent": {"O 2p": 95, "Ba 5d": 2, "V 3d": 1, "the rest": 2}, "shares_within_0.3_eV_of_the_conduction_band_bottom_percent": {"V 3d": 63, "O 2p": 20, "La 4f": 7, "La 5d": 5, "Ba 5d": 2, "the rest": 3}, "shares_of_the_highest_filled_state_percent": {"O 2p": 97, "Ba 5d": 1, "the rest": 1}, "shares_of_the_lowest_empty_state_percent": {"V 3d": 64, "O 2p": 16, "La 5d": 8, "La 4f": 6, "Ba 5d": 3, "the rest": 3}}, "ground_state": {"method": "r²SCAN", "program": "our DFT code", "energy_above_hull_meV_per_atom": 49, "magnetic_order": "none"}, "notes_on_the_results": {"notes": ["The highest energy at which Ba 5p holds most of the states is −9.53 eV, and the next band begins 5.90 eV above that."]}, "run_times": {"this_property": ["Our DFT code, r²SCAN single point with density of states, 2 runs (38 atoms, 75 k-points, 600-point k-mesh for the density of states): 6.5 to 7.1 min each on 16 vCPUs (AMD EPYC).", "Of these, the runs added for the analysis of the shells (methods run: r²SCAN) used 1.9 vCPU-hours.", "Of these, the runs added for the analysis of the band edges (methods run: r²SCAN) used 1.7 vCPU-hours.", "A calculation may also rest on runs that weren't added for it."]}}